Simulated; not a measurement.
{"formula": "LiNpSn2Cl8", "space_group": "P-1", "property": "orbital make-up of the electronic states", "method": {"name": "r²SCAN+U (U = 1 eV on Np), with Löwdin's projections of the states", "program": "dft", "known_error": "We haven't tested it with a U on an f shell, and without a U another choice of orbitals often changes a share by 10 to 60% of itself, and typically moves a centre by 0.1 eV, or by 0.3 for an early metal's d and 0.7 for a metal's p."}, "notes": ["The DFT code projects the states on free atoms' orbitals, made orthogonal by Löwdin's method, and our own script averages over energy, so counts and shares are approximate.", "A shell's centre is the mean energy of the middle 80% of its filled states, over all its element's atoms, and its marks are the means around their 10% and 90% points. Its count includes its share of the bonds, so a formally empty shell has one too.", "Energies are from the valence-band top, and states are counted down to −12 eV, or −17 for Np 6d, Sn 5s, Sn 5p and Cl 3p. A shell may have gaps between its marks, so its centre is a mean and needn't be a level. Weight in a distant band can pull a mark far out, and the centre too.", "The U lowers the filled states of the shell that it acts on and raises the empty ones, so these figures depend on its size.", "In reality the 5f states of Np are much changed by spin–orbit coupling and by correlation, which are left out, so their figures are only a rough guide.", "The shares of the highest filled and the lowest empty state are means over any states that are degenerate with them. Those within 0.3 eV can differ, since a flatter band nearby can outweigh that state.", "The rest of the states lies in shells that aren't named, such as most elements' outer s, or in no orbital, as between the atoms. Most metals' empty p shells aren't projected on, so their neighbours' counts and shares take in part of that weight.", "The d shell of Np is wide enough to take in part of the neighbours' states, so its weight in the filled states can be too high.", "These states are calculated without spin–orbit coupling, which would split Sn 5p.", "The remaining notes are on the crystal's structure and ground state.", "The ground state's moments on neptunium are the spins alone, without the orbital moments that spin–orbit coupling brings. The real moments on neptunium, and their order, may be quite different, or they may vanish.", "With spin–orbit coupling a gap in r²SCAN+U is usually too narrow, so it needn't be nearer the real one than the gap without.", "r²SCAN+U can choose the wrong magnetic order, or give one to a crystal that really has none."], "caution": "The crystal's structure or ground state is in some doubt; see the notes after the results.", "structure": {"cell": {"a": 6.401, "b": 6.322, "c": 8.674, "alpha": 91.33, "beta": 87.12, "gamma": 91.03}, "sites": [["Li", "1a", 0, 0, 0], ["Np", "1b", 0, 0, 0.5], ["Sn", "2i", 0.4986, 0.5185, 0.7649], ["Cl", "2i", 0.1632, 0.8428, 0.7628], ["Cl", "2i", 0.2839, 0.8543, 0.2688], ["Cl", "2i", 0.2412, 0.3573, 0.5456], ["Cl", "2i", 0.2587, 0.3389, 0.9704]], "relaxed_in": "r²SCAN+U (U = 1 eV on Np)", "starting_structure": "a calculated one from the Alexandria database"}, "values": {"filled_shells": {"Np 6d": {"electrons_per_atom": 1.6, "centre_eV": null, "lower_mark_eV": null, "upper_mark_eV": -2.6}, "Np 5f": {"electrons_per_atom": 4.2, "centre_eV": -0.35, "lower_mark_eV": -1.9, "upper_mark_eV": -0.1}, "Sn 5s": {"electrons_per_atom": 1.9, "centre_eV": -5.02, "lower_mark_eV": -8.0, "upper_mark_eV": -1.0}, "Sn 5p": {"electrons_per_atom": 1.3, "centre_eV": null, "lower_mark_eV": null, "upper_mark_eV": -2.2}, "Cl 3p": {"electrons_per_atom": 5.5, "centre_eV": -3.1, "lower_mark_eV": -4.5, "upper_mark_eV": -2.0}}, "shares_within_0.3_eV_of_the_valence_band_top_percent": {"Np 5f": 87, "Cl 3p": 10, "Sn 5s": 1, "Sn 5p": 1, "the rest": 1}, "shares_within_0.3_eV_of_the_conduction_band_bottom_percent": {"Np 5f": 86, "Sn 5p": 6, "Cl 3p": 3, "Np 6d": 2, "the rest": 3}, "shares_of_the_highest_filled_state_percent": {"Np 5f": 77, "Cl 3p": 18, "Sn 5s": 4, "Sn 5p": 1, "the rest": 1}, "shares_of_the_lowest_empty_state_percent": {"Np 5f": 84, "Sn 5p": 11, "Cl 3p": 2, "the rest": 3}, "other_spins_edge_below_the_valence_band_top_eV": 0.76, "other_spins_edge_above_the_conduction_band_bottom_eV": 0.23, "top_and_bottom_have_opposite_spins": false}, "ground_state": {"method": "r²SCAN+U", "program": "dft", "energy_above_hull_meV_per_atom": 68, "magnetic_order": "ferromagnetic", "kind_of_order_is_decided_in_this_method": false}, "notes_on_the_results": {"notes": ["Part of Np 6d lies far down, among the s bands, which pull its lower mark down to −15.4 eV, and can pull its centre too, which comes out at −5.74 eV, so neither is given as a value.", "Part of Sn 5p lies far down, among the s bands, which pull its lower mark down to −15.3 eV, and can pull its centre too, which comes out at −5.35 eV, so neither is given as a value.", "The remaining notes are on the crystal's structure and ground state.", "The crystal's relaxation moved far from the starting structure.", "The magnetic order is undecided, since the lowest states are too close to rank with confidence.", "The gap depends on the order: in r²SCAN+U and on the same k-points, another state, with opposed spins and no net moment, has a gap that is 0.08 eV wider.", "The electrons with a U may settle in several states, and this is the lowest that a search found in this cell."]}, "run_times": {"this_property": ["r²SCAN+U single point with density of states (12 atoms, 48 k-points, 567-point k-mesh for the density of states, spin-polarised): 2.3 min on 16 vCPUs (Intel Xeon)."]}}